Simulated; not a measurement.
{"formula": "Ba7Pd2Ag2", "space_group": "Imm2", "property": "relaxed structure and formation energy", "method": {"name": "r²SCAN", "program": "dft", "known_error": "On alloys and other crystals with few anions or none in our tests, it missed measured formation enthalpies by 0.05 eV per atom and volumes by 1.5% on average. Its competing phases and elements may have used any of our builds. Put on one zero, their energies agreed within 0.13 meV per atom in nine of ten, but about one magnetic run in fifty ended in another state."}, "notes": ["A learned potential took the relaxation's first steps, and DFT finished it. No distortion of lower symmetry was looked for, except any that an order of spins or orbitals brings, so the crystal may be unstable against one.", "The hull is built from a list of measured and predicted phases of these elements, in the same method. Most of those were relaxed by a learned potential and then loosely by DFT, which in a few left the potential's cell as it was.", "In our tests the cohesive energies of 22 transition metals missed by 0.4 eV per atom on average, and a compound carries its elements' errors in proportion.", "The states at the Fermi level are averaged over about 0.1 eV.", "A label such as Ba1 counts that element's sites, in the structure's order.", "The formation energy is relative to bcc Ba, fcc Pd (ferromagnetic in r²SCAN, unlike the real metal; the moments lower that metal by about 10 meV per Pd atom) and fcc Ag.", "Our list of phases has no other structure of this formula, so none was compared."], "caution": "Some of these results are doubtful; see the notes after them.", "structure": {"cell": {"a": 4.623, "b": 17.487, "c": 10.877}, "sites": [["Ba", "2a", 0, 0, 0], ["Ba", "4d", 0, 0.1183, 0.4036], ["Ba", "4d", 0, 0.3129, 0.6089], ["Ba", "4d", 0, 0.3617, 0.245], ["Pd", "4d", 0, 0.241, 0.9098], ["Ag", "2a", 0, 0, 0.6643], ["Ag", "2b", 0, 0.5, 0.7346]], "relaxed_in": "r²SCAN", "before_relaxation": {"source": "a calculated one from the Alexandria database", "space_group": "Imm2", "cell": {"a": 4.603, "b": 17.766, "c": 11.008}, "sites": [["Ba", "2a", 0, 0, 0], ["Ba", "4d", 0, 0.1181, 0.406], ["Ba", "4d", 0, 0.3126, 0.6098], ["Ba", "4d", 0, 0.3608, 0.248], ["Pd", "4d", 0, 0.2419, 0.9081], ["Ag", "2a", 0, 0, 0.6659], ["Ag", "2b", 0, 0.5, 0.7347]]}}, "values": {"formation_energy_eV_per_atom": -0.283, "energy_above_hull_meV_per_atom": 65, "cohesive_energy_eV_per_atom": 2.85, "band_gap_eV": 0.0, "states_at_fermi_level_per_eV_per_atom": 0.75, "unenhanced_sommerfeld_coefficient_mJ_per_K2_per_mol_of_atoms": 1.77, "density_g_per_cm3": 5.25, "volume_Å3_per_atom": 39.97, "magnetic_order": "ferromagnetic", "kind_of_order_is_decided_in_this_method": false, "net_moment_μB_per_formula_unit": 0.77, "dimensions_of_bonding": 3, "is_polar": true, "nearest_neighbours_Å": {"Ba–Pd": 3.3, "Ba–Ag": 3.44}, "neighbours": {"Ba1": "3 Ag (2 at 3.44 and 1 at 3.65 Å), 8 Ba (4 at 4.18 and 4 at 4.35 Å) and 2 Pd at 4.33 Å", "Ba2": "2 Pd at 3.38 Å, 3 Ag (1 at 3.51 and 2 at 3.61 Å) and 6 Ba at 4.07 to 4.39 Å", "Ba3": "3 Pd (2 at 3.30 and 1 at 3.51 Å), 1 Ag at 3.55 Å and 8 Ba at 4.05 to 4.18 Å", "Ba4": "3 Pd (2 at 3.43 and 1 at 4.21 Å), 2 Ag at 3.46 Å and 7 Ba at 4.05 to 4.39 Å", "Pd": "9 Ba (7 at 3.30 to 3.51 and 2 at 4.21 to 4.33 Å)", "Ag1": "7 Ba (4 at 3.46, 2 at 3.51 and 1 at 3.65 Å)", "Ag2": "8 Ba (2 at 3.44, 2 at 3.55 and 4 at 3.61 Å)"}, "lowest_mixture_of_other_formulas": [{"formula": "BaAg", "space_group": "Pnma", "share_of_atoms": 0.364, "formation_energy_eV_per_atom": -0.267, "structure_is_from": "the Materials Project"}, {"formula": "Ba2Pd", "space_group": "R3m", "share_of_atoms": 0.341, "formation_energy_eV_per_atom": -0.452, "structure_is_from": "OQMD"}, {"formula": "Ba10Pd3", "space_group": "C2", "share_of_atoms": 0.295, "formation_energy_eV_per_atom": -0.328, "structure_is_from": "our own calculations"}], "energy_above_that_mixture_meV_per_atom": 65}, "notes_on_the_results": {"notes": ["The magnetic order is undecided, since the lowest states are too close to rank with confidence. DFT often gives a metal weak moments that the real one lacks, so this one's may not be real."]}, "run_times": {"relaxation_and_ground_state": ["The learned potential PET-MAD, first guess at the structure, which DFT may not use (11 atoms): 12 s on 4 vCPUs (Intel Xeon).", "r²SCAN single point, 5 runs (11 atoms): from 17 s (80 k-points, light settings) to 83 s (80 k-points, spin-polarised, light settings) on 4 vCPUs (AMD EPYC), summing to 3.9 min.", "r²SCAN single point, 5 runs (spin-polarised, light settings): from 20 s (11 atoms, 96 k-points) to 2.2 min (22 atoms, 40 k-points) on 16 vCPUs (AMD EPYC), summing to 5.8 min.", "r²SCAN relaxation, 3 runs (11 atoms): from 22 s (225 k-points, 3 steps) to 89 s (128 k-points, spin-polarised, 6 steps) on 16 vCPUs, summing to 3.2 min.", "r²SCAN single point with band energies (11 atoms, 225 k-points, bands at 116 k-points, spin-polarised): 1.7 min on 16 vCPUs (AMD EPYC).", "Together these used 3.1 vCPU-hours."]}}